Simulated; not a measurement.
{"material": "amorphous Zr₇₅Mo₂₅", "family": "amorphous metals", "design": {"base": "Zr", "second": "Mo", "second_percent": 25, "third": null, "third_percent": 0, "fourth": null, "fourth_percent": 0}, "nominal_atomic_percent": {"Mo": 25.0, "Zr": 75.0}, "method": "The learned potential PET-MAD-S 1.6 cooled 6 melts of about 100 atoms (starting temperature 1800 to 2000 K) at 14 to 16 K/ps, with its pressure corrected to DFT's, to 45% of their starting temperature, and then to 300 K in a few ps. r²SCAN then relaxed each glass's atoms and volume at 0 K. So fast a quench leaves more disorder than a real glass has, and the composition may really crystallise or unmix. VASP then calculated the cells in r²SCAN at one k-point, without spin. A cell counts as relaxed if no force is over 0.15 eV/Å. For the moduli, our DFT code relaxed the atoms of each cell further, to a tolerance of 0.01 eV/Å, in r²SCAN at one k-point, at VASP's volume and with spin treated as in VASP. In the cells that gave moduli, atoms moved by up to 0.26 Å, so some of the moduli are of a slightly different structure from the other values'. Our DFT code then relaxed the atoms again under each of six strains, at ±1%. A cell gives no moduli if an atom then moves by over 0.15 Å. The cells that stay elastic may be stiffer than the others. One k-point is coarse for a metal, so a finer mesh could move the moduli either way. The moduli are Voigt's averages, an upper bound. Neighbours are counted within the mean of their solid-angle shells, and their means are over the atoms. The mean bond length averages each kind of bond's median. The formation energy is from the elements' crystals and molecules, whose runs had their own cutoff and k-meshes, with no correction.", "check_against_measurements": {"summary": "Against measurements on amorphous metals, this method's mean error, and its root-mean-square error in a change, were: density 3% high and 9% (31 cases); Young's modulus 9% low and 17% (58 cases, and 2 with no value). Over amorphous materials of all sorts, they were 1% high and 2% for 50 bond lengths, and 1% high and 13% for 53 coordination numbers. No formation energy or thermal conductivity was compared. Magnetisations were compared almost only for alloys rich in Fe, Co and Ni. The spins start parallel, so a dilute alloy can keep a moment here and really be no ferromagnet, as Co₄₅Y₅₅ did, with 0.12 T. Moduli for which DFT relaxed the atoms under strain, as here, weren't compared with measurements. In those that were, a learned potential proposed how the atoms shift, which relaxes them less fully, and so gives stiffer values. So this record's method is probably further below measured moduli, on average, than that comparison shows.", "properties": {"density": {"bar": "missed, with an error in a change of 9%, against a bar of 5.5% and 80% for predicting no change", "least_change_taken_as_resolved": "10%"}, "Young's modulus": {"bar": "unchecked", "least_change_taken_as_resolved": "22%"}}}, "density_g_per_cm3": {"mean": 7.199, "standard_error": 0.007, "cells": 6}, "youngs_modulus_gpa": {"mean": 53.219, "standard_error": 4.227, "cells": 4}, "mean_coordination": {"mean": 12.633, "standard_error": 0.051, "cells": 6}, "mean_bond_length_angstrom": {"mean": 3.134, "standard_error": 0.003, "cells": 6}, "formation_energy_ev_per_atom": {"mean": 0.139, "standard_error": 0.001, "cells": 6}, "reuss_lower_bound_on_youngs_modulus_gpa": 48.087, "neighbours": {"Mo": {"Mo": {"number": 1.733, "median_distance_angstrom": 2.721}, "Zr": {"number": 9.687, "median_distance_angstrom": 3.01}}, "Zr": {"Mo": {"number": 3.229, "median_distance_angstrom": 3.01}, "Zr": {"number": 9.809, "median_distance_angstrom": 3.24}}}, "notes_on_the_results": {"remarks": ["Cell 3 gave no elastic constants. An atom moved by over 0.15 Å under a strain of 1%, which doesn't count as elastic.", "Cell 4 gave no elastic constants. An atom moved by over 0.15 Å under a strain of 1%, which doesn't count as elastic."]}, "run_times": ["tight r²SCAN relaxation in our DFT code, 6 runs (100 atoms): 58 to 169 s each on 16 vCPUs (AMD EPYC, Intel Xeon).", "r²SCAN relaxations in our DFT code at a strain of each sign, 27 runs (100 atoms): 96 to 305 s each on 16 vCPUs (AMD EPYC, Intel Xeon)."]}